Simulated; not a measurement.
{"formula": "BaSb2O6", "space_group": "P-31m", "property": "point defect", "of": {"defect": "W on Sb's site"}, "method": {"name": "DD-RSH-CAM supercell at one k-point, with the atoms held where r²SCAN left them after a search in PBEsol, and corrected for its size", "program": "Our DFT code for the hybrid's energies, with VASP 6.6.1 for the search and the defect's orbitals, our DFT code for the band gap and the permittivities, and pydefect 0.10.1 for the correction", "known_error": "Seventeen donors' levels were 0.19 eV from measured ones on average, but the six deeper than 0.1 eV were 0.4 off and the worst 1.7. Those checks against measurement, and any on this hybrid's levels in the notes, took its energies from VASP, and weren't repeated with our DFT code's, which are used here."}, "notes": ["Charges from +1 to −1 were calculated, in a supercell of 72 atoms whose images lie 10.6 Å apart. There, at one mean-value k-point, away from Γ, VASP relaxed ten defect structures with PBEsol, and then, with r²SCAN, the best at each charge that the defect held. A relaxation stops, often at its first step in the second functional, once it is predicted to gain under 4 meV more in the first or 8 meV in the second, and that gain is counted. One that runs out of steps may have up to 50 meV left. The size correction (after Kumagai and Oba) uses a static permittivity of 7.7 to 10.1 by axis.", "Where W has a partly filled d or f shell, its levels are less sure, since its structures and spins come from semilocal functionals, and a hybrid too can misplace such a shell.", "Only the nearest neighbours are listed, so longer bonds may be left out.", "In our tests on nine oxides of Zn, Cd or main-group metals, DD-RSH-CAM's gap was always wider than the measured one, by 0.7 eV on average. So this gap may be too wide, and levels may lie nearer one edge or both than is given.", "Spin–orbit coupling is left out, though it is strong in the 5d shell of W, so any level or spin that involves that shell is less sure.", "The remaining notes are on the crystal's structure and ground state.", "The gap in r²SCAN is typically 20 to 30% too narrow, by our tests."], "caution": "Some of these results are doubtful; see the notes after them.", "structure": {"cell": {"a": 5.323, "c": 5.808}, "sites": [["Ba", "1a", 0, 0, 0], ["Sb", "2d", "1/3", "2/3", 0.5], ["O", "6k", 0.3851, 0, 0.6928]], "relaxed_in": "r²SCAN", "starting_structure": "a measured one from the Crystallography Open Database"}, "values": {"host_band_gap_eV": 6.8, "stable_charges": [1, 0], "transition_levels": [{"charges": "+1/0", "above_valence_band_eV": 4.74, "below_conduction_band_eV": 2.06}]}, "ground_state": {"method": "r²SCAN", "program": "our DFT code", "energy_above_hull_meV_per_atom": 0, "magnetic_order": "none"}, "notes_on_the_results": {"notes": ["VASP then ran DD-RSH-CAM on three of the defect's structures and on the perfect cell, with the atoms held. Those are the states that were stable in r²SCAN or might become so, with any other spin that lay lowest in PBEsol but that neither of the two could hold, and the hybrid hasn't tested any other charge. The valence-band top is the perfect cell's highest level, moved by r²SCAN's step from its k-point to the true top, and the gap of 6.8 eV is DD-RSH-CAM's by our DFT code. These values leave out spin–orbit coupling, which hardly changes the ground state's gap. DD-RSH-CAM's share of exact exchange falls from 100% at short range to 31% at long range, which is the inverse of the crystal's electronic permittivity, and is half way between at 0.3 Å. Our DFT code then ran each of VASP's DD-RSH-CAM supercells again, with its own PAW files, starting from VASP's spins, and sought no other spin. The hybrid's energies and forces, the potentials for its size corrections and the perfect cell's levels are all our DFT code's. VASP's runs give only the shapes and heights of the defect's orbitals, which decide whether a state counts, and the atoms' shares of the spin.", "As the Fermi level rises through the gap, the defect's charge goes from +1 to 0. (+1/0) lies 4.74 eV above the valence-band top and 2.06 eV below the conduction-band bottom. No negative state was found to be stable in the gap (though the crossing (0/−1) lies only 0.06 eV inside the conduction band).", "Counting from the valence-band top, the study from r²SCAN's energies, in HSE06's gap of 4.8 eV, has (+1/0) at 3.65 eV. That puts (+1/0) 1.17 eV below HSE06's conduction-band bottom. That study's figures are by VASP.", "At a charge of +1, it has 6 O at 1.93 Å, where Sb had 6 O at 2.00 Å. At a charge of 0, with one unpaired electron and 86% of the atoms' spin on one W, it has 6 O at 1.97 Å, where Sb had 6 O at 2.00 Å.", "At a charge of −1, DD-RSH-CAM leaves a force of 1.5 eV/Å, net of any in the perfect cell, on an atom of a localised state that misses being stable by 0.06 eV, so that state might gain up to some tenths of an eV by relaxing.", "The remaining notes are on the crystal's structure and ground state.", "Learned potentials relaxed some other structures of this formula and put them higher, and DFT didn't calculate them, so one may still be lower."]}, "run_times": {"this_property": ["Our DFT code, r²SCAN DFPT permittivity and Born charges with their ground state (9 atoms, 81 k-points, further k-points of its own for the field's response): 17 s on 4 vCPUs (AMD EPYC).", "Our DFT code, RPA@r²SCAN dielectric matrix at one q-point with its ground state (9 atoms, 3 k-points, 1,279 empty bands, 150 eV screening cutoff): 12 s on 16 vCPUs (AMD EPYC).", "Our DFT code, DD-RSH-CAM single point (9 atoms, 4×4×4 k-mesh): 19 s on 16 vCPUs (AMD EPYC).", "Our DFT code, DD-RSH-CAM's screened stand-in single point with band energies (9 atoms, 4×4×4 k-mesh, bands at 2 k-points): 26 s on 16 vCPUs (AMD EPYC).", "Our DFT code, r²SCAN single point (9 atoms, 81 k-points): 6 s on 4 vCPUs (AMD EPYC).", "Our DFT code, HSE06 single point with band energies (9 atoms, 4×4×4 k-mesh, bands at 2 k-points): 26 s on 16 vCPUs (AMD EPYC).", "Our DFT code, r²SCAN single point with band energies (9 atoms, 180 k-points, bands at 4 k-points): 10 s on 4 vCPUs (AMD EPYC).", "Our DFT code, r²SCAN DFPT Γ-point phonons, permittivity and Born charges with their ground state (9 atoms, 81 k-points, further k-points of its own for the field's response): 18 s on 16 vCPUs (AMD EPYC).", "pydefect, finite-size charge corrections, 13 runs: 2 to 4 s each on 4 vCPUs (AMD EPYC), summing to 39 s.", "Our DFT code, DD-RSH-CAM single point of a supercell, 4 runs (72 atoms, 1 k-point): from 4.2 min to 20 min on 4 vCPUs (Intel Xeon), summing to 53 min.", "Its runs, timed or not, include those on the perfect crystal, and the semilocal search for the defect's structures."]}}